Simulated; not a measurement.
{"formula": "RbNaZrBr6", "space_group": "P-31c", "property": "spin–orbit splittings at the band edges", "method": {"name": "r²SCAN with spin–orbit coupling", "program": "dft", "known_error": "In our tests on 11 semiconductors with no atom heavier than tellurium, r²SCAN's split-off energies were typically 5% under the measured ones (in Carrier and Wei, arXiv:cond-mat/0403409), while its gaps are usually too narrow, and its spin splittings have had only one test against measurement (Sakano et al., arXiv:1205.3005)."}, "notes": ["The bands, and so the gap, were made self-consistent with spin–orbit coupling, with no atom moved.", "The crystal has an inversion, which with time reversal keeps every level twofold, so no band's spins are split.", "The remaining notes are on the crystal's structure and ground state.", "The gap of a halide in r²SCAN+rVV10 is typically 25 to 35% too narrow, by our tests."], "structure": {"cell": {"a": 7.32, "c": 13.893}, "sites": [["Rb", "2b", 0, 0, 0], ["Na", "2c", "1/3", "2/3", 0.25], ["Zr", "2d", "2/3", "1/3", 0.25], ["Br", "12i", 0.0289, 0.3892, 0.6387]], "relaxed_in": "r²SCAN+rVV10", "starting_structure": "a calculated one from the Alexandria database"}, "values": {"r²SCAN_gap_without_the_coupling_eV": 3.38, "r²SCAN_gap_with_the_coupling_eV": 3.29, "valence_top_at": "Γ", "conduction_bottom_at": "Γ", "valence_spin_splitting_meV": 0, "valence_spin_splitting_coefficient_α_eV_Å": 0, "conduction_spin_splitting_meV": 0, "conduction_spin_splitting_coefficient_α_eV_Å": 0}, "ground_state": {"method": "r²SCAN+rVV10", "program": "dft", "energy_above_hull_meV_per_atom": 42, "magnetic_order": "none"}, "notes_on_the_results": {"notes": ["Without the coupling, neither edge is a threefold level that lies clear of the other bands, so no split-off energy is given."]}, "run_times": {"this_property": ["r²SCAN single point, 2 runs (18 atoms): 18 s (32 k-points) and 25 s (75 k-points) on 4 vCPUs (Intel Xeon).", "r²SCAN single point with band energies, 2 runs (18 atoms, 32 k-points): 8 s (bands at 22 k-points) and 11 s (bands at 29 k-points) on 16 vCPUs (Intel Xeon).", "r²SCAN+SOC single point with band energies (18 atoms, 32 k-points, with a search for the band edges over many further k-points): 38 s on 16 vCPUs (Intel Xeon).", "Together these used 18 vCPU-minutes."]}}